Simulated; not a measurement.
{"film": "organosilicate glass (SiCOH) with one methyl group to each Si", "guest": "Pb", "charge": "0", "method": "Plane-wave PAW DFT in our DFT code, at Γ, in fixed periodic cells with one added atom of the guest. Many starts were proposed by a learned potential, and r²SCAN found every structure here, with a cutoff of 330 eV, coarse grids and a held total spin. Energies are single points at those structures, with a free spin and the program's search for lower electronic states, in r²SCAN, r²SCAN+rVV10 and PBEsol at 570 eV, and in HSE06 and DD-PBE0 at 510 eV. (The cutoffs are smooth, and the program's warnings quote their upper ends, 10% higher.) Another method may prefer another site, spin or path than r²SCAN's. DD-PBE0 is PBE0 with 1/ε∞ of exact exchange, here 0.47. A full shell with a wide gap was tested for a magnetic state only in r²SCAN. There is no spin–orbit coupling, and no thermal or zero-point term. A cell's highest filled and lowest empty Kohn–Sham levels are given where they lie at the guest, shifted for its images, which can put them outside the gap.", "cells": "The film is modelled by 5 periodic cells, with no surface, which were chosen from 12 for a low energy and a wide gap. Each was built from chosen groups, with no dangling bond, by Wooten, Winer and Weaire's bond switching on our own rough springs, at a chosen 1.3 g/cm³, so its chemistry is assumed, and a deposited film has more defects. The learned potential PET-MAD-S 1.6 then relaxed each, with or without a brief anneal, and kept whichever of 70 or more local disturbances lowered it, and r²SCAN+rVV10 relaxed it to zero stress. This record uses 3 of them.", "check_against_measurements": "This film and charge haven't been checked. In the method's main check, which it missed, singly charged ions' barriers in SiO₂ and As₂Se₃ were about a quarter too low. Six looser comparisons were from 56% too low to 31% too high, and four disputed or doubtful measurements were missed by factors of 2 to 9.", "known_errors": "Cells' barriers scatter by a median 21% of their mean. A missed chain leaves a barrier too high, and a missed site too low. Searched twice as hard from another seed, 11 barriers under 2.8 eV moved by a mean of 7% (37% at worst). Higher ones are usually too high: 11 moved by a mean of 12% (39% at worst), mostly downwards. The RPA, at r²SCAN's structures, differed from 113 full shells' barriers by a mean of 4%, and VASP's r²SCAN from 14 barriers by 1%. In cells four times as large, 9 barriers at charge +1 moved by a mean of 1.4%, and 3 other saddles weren't found again. Real films have rarer and deeper traps, and other defects, than a few small cells do.", "film_alone": {"atoms_in_a_cell": {"Si": 22, "C": 22, "O": 33, "H": 66}, "density_g_per_cm3": 1.5, "r²SCAN_permittivity_at_Γ_as_a_median_of_three_cells": {"static": 3.07, "optical": 2.14}, "gap_at_Γ_eV": {"r²SCAN": 6.06, "r²SCAN+rVV10": 5.91, "PBEsol": 5.47, "HSE06": 6.88, "DD-PBE0": 9.55}}, "definitions": "A cell's barrier is the highest top on the lowest chain of hops found that takes the guest from its lowest site to a site at least 10 Å away, and counts from the lowest site. The search, in r²SCAN, pulled the guest from the low sites in many directions, ran elastic bands between some of them, converged the saddles that mattered, and relaxed to both sides of each. The other methods were run only at the first site and r²SCAN's one or two highest tops, so they can miss their own highest. It's that atom's own barrier, with no field and no other defect. The charge is the whole cell's, and the barrier has no correction for its images. The film's strain energy is that of its atoms as they stand, with the guest taken away, over the untouched film. Its lasting change compares the last site with the first, each emptied and relaxed. Two of the film's atoms count as bonded up to 0.33 Å over their covalent radii's sum, unless both are Si, Ge, B or P and they share two or more N, O or C neighbours. A bond is listed as broken or made only if their distance also changes by over 0.5 Å, and a metal's contacts with metals, Si or Ge aren't listed.", "this_charge's_mean_energy_over_the_stablest_at_mid-gap_eV": {"r²SCAN": 0.0, "HSE06": 0.06}, "mean_barrier_eV": {"r²SCAN": 1.79, "r²SCAN+rVV10": 1.77, "PBEsol": 1.62, "HSE06": 1.82, "DD-PBE0": 1.95}, "methods_spread_percent_of_r²SCAN's": 18, "methods_agree_on_the_cells'_order": true, "rates": {"about": "log₁₀ of the rate a second of such a move, from each method's mean barrier, with an assumed prefactor of 10¹³ a second, no field, and the film and the charge unchanged. An error of 0.2 eV is 1.5 powers of ten at 400 °C.", "100 °C": {"r²SCAN": -11.2, "r²SCAN+rVV10": -10.9, "PBEsol": -8.9, "HSE06": -11.6, "DD-PBE0": -13.3, "r²SCAN's_slowest_and_fastest_cells": [-11.5, -10.6]}, "400 °C": {"r²SCAN": -0.4, "r²SCAN+rVV10": -0.3, "PBEsol": 0.9, "HSE06": -0.6, "DD-PBE0": -1.6, "r²SCAN's_slowest_and_fastest_cells": [-0.6, -0.1]}}, "by_cell": {"cell 1": {"search": "5 paths that a learned potential proposed, 241 pulls (6 of them drawing together atoms of the film that had lost a bond) and 16 bands met 151 sites and 26 converged saddles, in 12,353 force calls, of which the last 4,064 gained little or nothing.", "barrier_eV": {"r²SCAN": 1.75, "r²SCAN+rVV10": 1.74, "PBEsol": 1.54, "HSE06": 1.77, "DD-PBE0": 1.92}, "r²SCAN": {"lowest_site": {"film's_bonds_changed": {"broken": {"C–H": 1}}, "neighbours_Å": "H 1.87, C 2.37", "guest's_Bader_charge_e": 0.87, "cell's_moment_μB": 0, "highest_filled_level": {"over_the_film's_valence_edge_eV": 1.72, "share_on_the_guest": 0.35}, "lowest_empty_level": {"over_the_film's_valence_edge_eV": 4.99, "share_on_the_guest": 0.48}, "film's_strain_energy_eV": 4.91, "atoms_within_3.6_Å_of_the_guest_xyz": "H -0.20 0.19 -1.85; C -1.15 -2.07 -0.05; H -2.29 1.39 -0.87; H -0.54 -2.71 0.59; O 2.68 -0.67 -0.76; H -1.16 -2.47 -1.06; H 0.53 -1.30 2.77; H 0.69 -2.23 -2.20; H -0.70 2.64 -1.78; O -2.71 -0.82 1.89; Si -2.82 -1.87 0.63; H -0.51 2.21 2.60; O 2.18 -2.77 0.65"}, "highest_top": {"distance_from_the_lowest_site_Å": 0.3, "film's_bonds_changed_since_then": "none", "neighbours_Å": "H 1.91", "guest's_Bader_charge_e": 0.49, "cell's_moment_μB": 0, "highest_filled_level": {"over_the_film's_valence_edge_eV": 3.76, "share_on_the_guest": 0.35}, "lowest_empty_level": {"over_the_film's_valence_edge_eV": 5.07, "share_on_the_guest": 0.46}, "film's_strain_energy_eV": 2.2, "atoms_within_3.6_Å_of_the_guest_xyz": "H -0.97 -1.26 -1.06; C -1.35 -2.34 0.02; H -2.43 1.13 -0.68; O 2.55 -0.92 -0.63; H -0.60 -2.76 0.69; H -0.85 2.42 -1.69; H 0.30 -1.63 2.79; H 0.53 -2.46 -2.05; O 2.87 1.61 -0.33; H -0.70 1.87 2.73; H -1.42 -2.99 -0.86; H 0.86 2.80 -1.81"}, "hops": [{"top_eV": 1.75, "neighbours_at_the_top_Å": "H 1.91", "next_site_eV": 0.71, "neighbours_there_Å": "none (the nearest is H at 2.60)", "guest_moves_Å": 0.8, "film's_largest_move_Å": 2.1}, {"top_eV": 1.18, "top_is": "the highest point of a pull or a band, as no saddle converged", "neighbours_at_the_top_Å": "O 2.68", "next_site_eV": 0.89, "neighbours_there_Å": "O 2.69", "guest_moves_Å": 3.6, "film's_largest_move_Å": 2.0}, {"top_eV": 0.78, "neighbours_at_the_top_Å": "none (the nearest is H at 2.58)", "next_site_eV": 0.8, "neighbours_there_Å": "none (the nearest is H at 2.59)", "guest_moves_Å": 5.2, "film's_largest_move_Å": 1.8, "lesser_sites_passed": 2}, {"top_eV": 0.93, "neighbours_at_the_top_Å": "none (the nearest is H at 2.63)", "next_site_eV": 0.93, "neighbours_there_Å": "O 2.67", "guest_moves_Å": 2.4, "film's_largest_move_Å": 1.4, "lesser_sites_passed": 2}], "film's_bonds_changed_at_the_end": {"made": {"C–H": 1}}, "lasting_change_in_the_film_eV": 0.0}}, "cell 2": {"search": "9 paths that a learned potential proposed, 360 pulls (17 of them drawing together atoms of the film that had lost a bond) and 23 bands met 220 sites and 64 converged saddles, in 24,390 force calls, of which the last 4,142 gained little or nothing.", "barrier_eV": {"r²SCAN": 1.81, "r²SCAN+rVV10": 1.78, "PBEsol": 1.71, "HSE06": 1.83, "DD-PBE0": 1.96}, "r²SCAN": {"lowest_site": {"film's_bonds_changed": {"broken": {"C–H": 1}}, "neighbours_Å": "H 1.87, C 2.35", "guest's_Bader_charge_e": 0.9, "cell's_moment_μB": 0, "highest_filled_level": {"over_the_film's_valence_edge_eV": 1.81, "share_on_the_guest": 0.34}, "lowest_empty_level": {"over_the_film's_valence_edge_eV": 5.42, "share_on_the_guest": 0.45}, "film's_strain_energy_eV": 5.01, "atoms_within_3.6_Å_of_the_guest_xyz": "H 0.37 -0.25 1.82; C 1.10 -2.01 -0.50; O -2.47 -1.23 0.28; H 2.14 -1.82 -0.22; H 1.05 -2.11 -1.58; O 2.55 1.49 -0.91; H -2.00 1.84 -1.58; H 0.37 0.88 -3.08; H 1.39 -0.58 -3.08; H 2.12 1.54 2.22; H -0.55 2.69 -2.09; O -1.77 -2.27 -1.97; Si 0.46 -3.49 0.33; H -0.60 1.45 3.17; H -0.77 2.80 2.06; Si -2.32 -2.68 -0.50"}, "highest_top": {"distance_from_the_lowest_site_Å": 12.0, "film's_bonds_changed_since_then": {"made": {"C–H": 1}}, "neighbours_Å": "O 2.63", "guest's_Bader_charge_e": 0.2, "cell's_moment_μB": 0.0, "film's_strain_energy_eV": 0.64, "atoms_within_3.6_Å_of_the_guest_xyz": "H 0.63 -1.41 -1.84; H -2.39 -0.29 0.62; H -1.16 -1.57 -1.72; O -0.47 1.29 2.24; H 2.60 -0.33 0.43; H 1.49 -0.91 2.18; H 2.46 1.34 -0.24; C -0.29 -1.66 -2.38; C -2.87 0.70 0.72; C 3.14 0.50 -0.04; H -2.99 1.15 -0.26; Si -1.97 1.88 1.85; H -0.06 -3.20 0.87; H -0.53 2.72 -1.84; H 0.76 3.19 -0.79"}, "hops": [{"top_eV": 0.83, "neighbours_at_the_top_Å": "H 1.84, C 2.36", "next_site_eV": 0.16, "neighbours_there_Å": "H 1.82, C 2.35", "guest_moves_Å": 0.3, "film's_largest_move_Å": 3.4}, {"top_eV": 1.8, "neighbours_at_the_top_Å": "H 1.88, O 2.70", "next_site_eV": 0.95, "neighbours_there_Å": "none (the nearest is H at 2.51)", "guest_moves_Å": 1.0, "film's_largest_move_Å": 1.9, "lesser_sites_passed": 1}, {"top_eV": 1.54, "neighbours_at_the_top_Å": "none (the nearest is H at 2.37)", "next_site_eV": 1.22, "neighbours_there_Å": "none (the nearest is H at 2.51)", "guest_moves_Å": 4.1, "film's_largest_move_Å": 1.6, "lesser_sites_passed": 8}, {"top_eV": 1.19, "top_is": "the highest point of a pull or a band, as no saddle converged", "neighbours_at_the_top_Å": "none (the nearest is H at 2.53)", "next_site_eV": 0.78, "neighbours_there_Å": "none (the nearest is H at 2.60)", "guest_moves_Å": 3.8, "film's_largest_move_Å": 2.0}, {"top_eV": 0.87, "top_is": "the highest point of a pull or a band, as no saddle converged", "neighbours_at_the_top_Å": "none (the nearest is H at 2.39)", "next_site_eV": 1.11, "neighbours_there_Å": "none (the nearest is H at 2.51)", "guest_moves_Å": 2.3, "film's_largest_move_Å": 3.4, "lesser_sites_passed": 2}, {"top_eV": 1.81, "neighbours_at_the_top_Å": "O 2.63", "next_site_eV": 1.41, "neighbours_there_Å": "O 2.61", "guest_moves_Å": 4.2, "film's_largest_move_Å": 4.5, "lesser_sites_passed": 2}], "film's_bonds_changed_at_the_end": {"made": {"C–H": 1}}, "lasting_change_in_the_film_eV": 0.0}}, "cell 3": {"search": "13 paths that a learned potential proposed, 281 pulls (11 of them drawing together atoms of the film that had lost a bond) and 11 bands met 206 sites and 34 converged saddles, in 18,835 force calls, of which the last 3,907 gained little or nothing.", "barrier_eV": {"r²SCAN": 1.82, "r²SCAN+rVV10": 1.79, "PBEsol": 1.62, "HSE06": 1.84, "DD-PBE0": 1.98}, "r²SCAN": {"lowest_site": {"film's_bonds_changed": {"broken": {"C–H": 1}}, "neighbours_Å": "H 1.88, C 2.35, O 2.67", "guest's_Bader_charge_e": 0.85, "cell's_moment_μB": 0, "highest_filled_level": {"over_the_film's_valence_edge_eV": 1.7, "share_on_the_guest": 0.36}, "lowest_empty_level": {"over_the_film's_valence_edge_eV": 5.07, "share_on_the_guest": 0.48}, "film's_strain_energy_eV": 4.81, "atoms_within_3.6_Å_of_the_guest_xyz": "H -0.36 1.66 0.80; C -1.75 -0.98 1.22; O -1.45 0.94 -2.03; H -1.26 -1.06 2.20; H -2.57 -0.27 1.30; H 0.68 -2.58 -1.96; H 2.16 -2.59 0.30; Si -2.23 -2.61 0.57; H 0.76 1.49 3.11; H 0.89 3.00 -1.65; H -2.64 2.37 0.43; H 3.04 -1.40 1.28"}, "highest_top": {"distance_from_the_lowest_site_Å": 0.2, "film's_bonds_changed_since_then": "none", "neighbours_Å": "H 1.92, O 2.68", "guest's_Bader_charge_e": 0.42, "cell's_moment_μB": 0, "highest_filled_level": {"over_the_film's_valence_edge_eV": 3.79, "share_on_the_guest": 0.39}, "lowest_empty_level": {"over_the_film's_valence_edge_eV": 5.07, "share_on_the_guest": 0.49}, "film's_strain_energy_eV": 1.91, "atoms_within_3.6_Å_of_the_guest_xyz": "H -1.34 0.38 1.32; C -1.93 -0.95 1.54; O -1.53 1.03 -1.95; H -1.39 -1.14 2.47; H 0.49 -2.49 -1.91; H 2.05 -2.47 0.42; H -2.86 -0.42 1.78; H 2.92 -1.30 1.43; Si -2.30 -2.55 0.71; H 3.04 -0.22 -1.88; H 0.78 3.12 -1.59"}, "hops": [{"top_eV": 1.82, "neighbours_at_the_top_Å": "H 1.92, O 2.68", "next_site_eV": 0.3, "neighbours_there_Å": "O 2.65", "guest_moves_Å": 1.2, "film's_largest_move_Å": 2.6, "lesser_sites_passed": 1}, {"top_eV": 1.28, "neighbours_at_the_top_Å": "none (the nearest is H at 2.46)", "next_site_eV": 1.2, "neighbours_there_Å": "O 2.70", "guest_moves_Å": 4.3, "film's_largest_move_Å": 2.6, "lesser_sites_passed": 2}, {"top_eV": 1.22, "top_is": "the highest point of a pull or a band, as no saddle converged", "neighbours_at_the_top_Å": "O 2.63", "next_site_eV": 0.8, "neighbours_there_Å": "none (the nearest is H at 2.73)", "guest_moves_Å": 3.5, "film's_largest_move_Å": 1.8}, {"top_eV": 1.46, "neighbours_at_the_top_Å": "O 2.55", "next_site_eV": 1.47, "neighbours_there_Å": "O 2.59", "guest_moves_Å": 3.0, "film's_largest_move_Å": 2.2, "lesser_sites_passed": 1}], "film's_bonds_changed_at_the_end": {"made": {"C–H": 1}}, "lasting_change_in_the_film_eV": 0.0}}}, "doubts": ["Some of these results are doubtful; see the notes after them."], "notes_on_the_results": {"doubts": ["In the single step over the highest top in cell 2, one of the film's atoms moves 3.0 Å, and the guest only 0.2 Å. That may be what frees the guest, or a lower chain may avoid it."]}, "run_times": ["further relaxations at one charge, in r²SCAN at the searches' cutoff, in our DFT code, 3 runs (144 atoms): 79 to 123 s each on one H100.", "a stretch of the search for hops, in r²SCAN at the searches' cutoff, in our DFT code, 7 runs (144 atoms): 446 to 1,446 s each on one H100.", "searches for saddles and their ends with a learned potential, and not DFT, 6 runs (144 atoms): 358 to 752 s each on one shared H100.", "saddles from proposed paths, in r²SCAN at the searches' cutoff, in our DFT code, 3 runs (144 atoms): 162 to 295 s each on one H100.", "bands that could complete a lower chain, in r²SCAN at the searches' cutoff, in our DFT code, 2 runs (144 atoms): 54 to 58 s each on one H100.", "single points in r²SCAN, with the search for lower states, in our DFT code, 9 runs (143 to 144 atoms): 283 to 2,062 s each on 8 vCPUs (AMD EPYC 9755).", "single points in r²SCAN, then r²SCAN+rVV10, then PBEsol, with the search for lower states, in our DFT code, 7 runs (144 atoms): 151 to 917 s each on 8 vCPUs (AMD EPYC 9755).", "single points in HSE06, then DD-PBE0, with the search for lower states, in our DFT code, 7 runs (144 atoms): 28 to 63 s each on one H100.", "relaxations of the film with the guest taken out, in r²SCAN at the searches' cutoff, in our DFT code, 3 runs (143 atoms): 462 to 510 s each on 4 vCPUs (AMD EPYC 9755)."]}